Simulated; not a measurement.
{"formula": "Ba2RhIn2", "space_group": "C2/m", "property": "plasma frequency and Fermi velocity", "method": {"name": "r²SCAN", "program": "The DFT code and BoltzTraP2 26.3.1", "known_error": "In our tests on 28 metals, its plasma frequencies missed the measured ones by 13% in the median and were mostly too high, most of all in the magnets Fe and FeSn, at 1.7 and 2.6 times the measured."}, "notes": ["BoltzTraP2 interpolated the bands from 1256 irreducible k-points. The sums over the Fermi surface are at 300 K, without spin–orbit coupling. The plasma frequency is Drude's, unscreened. All electrons are taken to have one mean free path λ, which isn't calculated. Correlations that make electrons heavier are left out."], "structure": {"cell": {"a": 13.026, "b": 4.358, "c": 12.481, "beta": 114.05}, "sites": [["Ba", "4i", 0.0034, 0, 0.1553], ["Ba", "4i", 0.1971, 0, 0.6304], ["Rh", "4i", 0.3197, 0, 0.1761], ["In", "4i", 0.3009, 0, 0.9427], ["In", "4i", 0.4823, 0, 0.6165]], "relaxed_in": "r²SCAN", "starting_structure": "a calculated one from the Alexandria database"}, "values": {"plasma_frequency_eV": 2.69, "rms_fermi_velocity_1e5_m_per_s": 3.79, "resistivity_times_mean_free_path_1e-16_ohm_m2": 27.7, "lowest_plasma_frequency_eV": 1.98, "highest_plasma_frequency_eV": 3.49, "resistivity_times_mean_free_path_along_best_axis_1e-16_ohm_m2": 16.4, "resistivity_times_mean_free_path_along_worst_axis_1e-16_ohm_m2": 47.3}, "ground_state": {"method": "r²SCAN", "program": "dft", "energy_above_hull_meV_per_atom": 29, "magnetic_order": "none"}, "notes_on_the_results": {"notes": ["The plasma frequency is 3.49 eV along b, 2.36 at 13° from the normal to the ab plane and 1.98 at 13° from a, with a root mean square of 2.69. On their own k-mesh, these sums have 0.62 states per eV and atom at the Fermi level.", "The resistivity times λ is 16.4 × 10⁻¹⁶ Ω m² along b, 38.4 at 18° from the normal to the ab plane and 47.3 at 18° from a, with a harmonic mean of 27.7."]}, "run_times": {"this_property": ["r²SCAN single point with band energies, 7 runs (10 atoms, 162 k-points): from 14 s (bands at 82 k-points) to 51 s (bands at 1,256 k-points) on 16 vCPUs (AMD EPYC), summing to 2.8 min.", "BoltzTraP2, band interpolation and Boltzmann transport, 4 runs (10 atoms, 7 bands): from 4 s (82 irreducible k-points) to 12 s (1,256 irreducible k-points) on 4 vCPUs (AMD EPYC), summing to 26 s.", "Together these used 47 vCPU-minutes."]}}